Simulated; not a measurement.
{"material": "P4₂/mnm TaO₂(100) on Pnma Ni₃B(010)", "family": "joints between two conductors", "design": {"substrate": "Ni3B", "film": "TaO2", "fit": 1}, "method": "One abrupt interface between two stoichiometric slabs in vacuum, at 0 K, with the film strained to the substrate. Indices are on the axes of each space group's standard setting. Each crystal was relaxed beforehand in r²SCAN+rVV10 in VASP. The learned potential PET-MAD ranked its faces and endings, and with D3 chose the arrangement, and but for magnetic metals and some other magnets set the film's thinning and inner displacements and each slab's far face, which DFT holds as they are. r²SCAN+rVV10 in our DFT code (PAW, 480 eV, dipole correction) relaxed up to 6 Å on each side of the interface, and the same atoms of each slab alone, for up to three pairs of endings. The values are those of the pair with the highest work of separation less the cost of its two cuts, which is the potential's less what the bare slabs gain in DFT.", "check_against_measurements": {"summary": "The works were compared with published values for 30 pairs. The 6 pairs of solid elements, whose values rest on estimated surface energies, were 0.27 J/m² off (root mean square), but the 24 of a metal on a carbide, nitride or boride, mostly measured as liquid drops and then raised by 28% (the median by which the solid metals' calculated surface energies exceed their liquids' measured surface tensions), were 1.3 J/m² too high on average, and their differences hardly beat predicting none (1.15 against 1.26 J/m²). The work functions of 41 faces, nearly all of elements, were 0.31 eV off, and 0.11 eV too low on average. Works between other compounds, and the distance, are unchecked. About a fifth of the library was added after this comparison: most of its magnets, ordered alloys and semimetals, every crystal of over 24 atoms, and those with Pr, Nd or a noble gas.", "properties": {"work of separation": {"bar": "missed, with an error in a change of 1.18 J/m², against a bar of 0.45 and 1.44 for predicting no change", "least_change_taken_as_resolved": "1.45 J/m²"}, "contact potential": {"bar": "missed, with an error in a change of 0.41 eV, against a bar of 0.30 and 0.82 for predicting no change", "least_change_taken_as_resolved": "0.45 eV"}}}, "warnings": ["Nothing tests how far the two crystals would react in time, or whether this interface could be grown. Other faces, endings or oxygen contents can give very different values."], "substrate": {"formula": "Ni3B", "space_group": "Pnma", "lattice_lengths_A": [5.139, 6.54, 4.328], "face": "(010)", "cells_in_the_ending": 1, "outer_planes_before_relaxing": "Ni₂, Ni₂ at 0.8 Å, Ni₂B₂ at 2.0 Å", "on_the_relaxed_bare_face": "each element's outermost atom lies at a depth of 0.0 Å for Ni and 1.8 Å for B", "bare_work_function_eV": 4.91}, "film": {"formula": "TaO2", "space_group": "P4_2/mnm", "lattice_lengths_A": [4.948, 4.948, 2.853], "face": "(100)", "cells_in_the_ending": 1, "outer_planes_before_relaxing": "O, Ta at 1.1 Å, O at 2.1 Å, O at 2.5 Å", "on_the_relaxed_bare_face": "each element's outermost atom lies at a depth of 0.0 Å for O and 1.4 Å for Ta", "note": "The lattice lengths are the unstrained crystal's, and the bare levels the strained film's.", "bare_work_function_eV": 4.49}, "fit": "3 cells of TaO₂(100) on 2 of Ni₃B(010), with [010] along [100], in 44.5 Å² and 109 atoms; the film is strained by +3.9% and +1.1% in the plane and −3.5% along its normal", "values": {"work_of_separation_J_per_m2": 2.38, "shortest_distance_across_A": 1.86, "contact_potential_eV": -0.42}, "standard_errors": {}, "definitions": {"work_of_separation_J_per_m2": "The energy to part the interface into two relaxed slabs, with the film still strained.", "shortest_distance_across_A": "The shortest distance between an atom of the substrate and one of the film.", "contact_potential_eV": "The film's work function less the substrate's, on the bare faces that join."}, "search": ["the learned potential PET-MAD, with D3's dispersion, relaxed 48 placings of 3 pairs of endings, and has a work of separation of 2.21 J/m² for this one", "Ni₃B ends, before relaxing and in one cell of its face, in Ni₂, Ni₂ at 0.8 Å, Ni₂B₂ at 2.0 Å", "TaO₂ ends, before relaxing and in one cell of its face, in O, Ta at 1.1 Å, O at 2.1 Å, O at 2.5 Å"], "other_endings": ["in the same DFT with Ni₃B ending in Ni₂, Ni₂B₂ at 1.2 Å, Ni₂ at 2.5 Å, which ranks 0.23 J/m² behind: contact potential +0.12 eV and work of separation 1.96 J/m², with a bare work function of 4.37 eV for Ni₃B and O–Ni nearest across (its joined cell's furthest atom, of Ta, moved 0.96 Å)", "in the same DFT with Ni₃B ending in Ni₂B₂, Ni₂ at 1.2 Å, Ni₂ at 2.0 Å, which ranks 0.61 J/m² behind: contact potential −0.65 eV and work of separation 1.76 J/m², with a bare work function of 5.14 eV for Ni₃B and O–B nearest across (its joined cell's furthest atom, of O, moved 0.68 Å)"], "bonding": "shortest distance across 1.86 Å (O–Ni, the film's atom first); contacts within 1.17 times their covalent radii and 0.7 Å of both atoms' shortest: O–Ni 6.7 per nm² at 1.86–2.08 Å, Ta–Ni 15.7 per nm² at 2.33–3.02 Å", "structure": {"cell_A": [[0.0, 5.139, 0.0], [-8.655, 0.0, 0.0], [0.0, 0.0, 38.4]], "symbols": "Ni Ni B B Ni Ni Ni Ni Ni Ni B B Ni Ni Ni Ni Ni Ni B B Ni Ni Ni Ni Ni Ni B B Ni Ni Ni Ni Ni Ni B B Ni Ni Ni Ni Ni Ni B B Ni Ni Ni Ni Ni Ni B B Ni Ni Ni Ni Ni Ni B B Ni Ni Ni Ni O Ta O O Ta O O Ta O O Ta O O Ta O O Ta O O Ta O O Ta O O Ta O O Ta O O Ta O O Ta O O Ta O O Ta O O Ta O", "substrate_atoms": 64, "positions_from_the_learned_potential_A": [[-0.56, 4.98, 6.94], [-1.61, 2.41, 6.94], [-4.16, 3.19, 7.09], [-2.33, 0.62, 7.09], [-3.69, 1.61, 8.04], [-2.81, 4.18, 8.04], [-0.66, 3.49, 8.97], [-1.51, 0.92, 8.97], [-3.76, 0.15, 10.16], [-2.74, 2.72, 10.16], [-0.26, 1.96, 10.19], [-1.91, 4.53, 10.19], [-1.49, 0.93, 11.4], [-0.67, 3.5, 11.4], [-2.83, 4.21, 12.21], [-3.66, 1.64, 12.21], [-0.56, 5.0, 13.44], [-1.6, 2.43, 13.44], [-4.06, 3.17, 13.44], [-2.43, 0.6, 13.44], [-3.67, 1.63, 14.65], [-2.84, 4.22, 14.66], [-0.65, 3.5, 15.45], [-1.49, 0.94, 15.43], [-3.8, 0.15, 16.7], [-2.72, 2.68, 16.65], [-0.33, 1.99, 16.73], [-1.95, 4.52, 16.6], [-1.54, 0.81, 17.88], [-0.75, 3.59, 17.93], [-2.9, 4.12, 18.63], [-3.57, 1.77, 18.63], [-4.89, 4.98, 6.94], [-5.93, 2.41, 6.94], [-8.49, 3.19, 7.09], [-6.66, 0.62, 7.09], [-8.01, 1.61, 8.04], [-7.14, 4.18, 8.04], [-4.99, 3.49, 8.97], [-5.84, 0.92, 8.97], [-8.08, 0.15, 10.16], [-7.07, 2.72, 10.16], [-4.58, 1.96, 10.19], [-6.24, 4.53, 10.19], [-5.82, 0.93, 11.4], [-5.0, 3.5, 11.4], [-7.16, 4.21, 12.21], [-7.99, 1.64, 12.21], [-4.89, 5.0, 13.44], [-5.93, 2.43, 13.44], [-8.39, 3.17, 13.44], [-6.76, 0.6, 13.44], [-7.98, 1.64, 14.66], [-7.14, 4.22, 14.67], [-4.99, 3.48, 15.5], [-5.82, 0.96, 15.52], [-8.08, 0.17, 16.68], [-7.08, 2.72, 16.68], [-4.61, 1.98, 16.8], [-6.22, 4.56, 16.68], [-5.86, 0.92, 18.06], [-5.1, 3.56, 18.0], [-7.28, 4.15, 18.66], [-8.08, 1.76, 18.6], [-3.32, 5.1, 31.46], [-1.87, 0.29, 30.21], [-3.32, 1.51, 29.42], [-1.88, 3.94, 29.02], [-3.32, 2.88, 27.89], [-1.88, 1.75, 26.9], [-3.32, 4.38, 26.61], [-1.88, 0.29, 25.52], [-3.32, 1.41, 24.58], [-1.88, 3.96, 24.17], [-3.2, 2.84, 23.1], [-1.91, 1.64, 22.2], [-3.32, 4.16, 21.62], [-1.95, 0.25, 20.56], [-3.61, 1.2, 20.4], [-6.2, 5.1, 31.46], [-4.76, 0.29, 30.21], [-6.2, 1.51, 29.42], [-4.77, 3.94, 29.02], [-6.21, 2.88, 27.89], [-4.77, 1.75, 26.9], [-6.21, 4.38, 26.61], [-4.77, 0.29, 25.52], [-6.22, 1.43, 24.6], [-4.77, 3.94, 24.15], [-6.31, 2.83, 23.14], [-4.78, 1.96, 22.46], [-6.17, 4.16, 21.63], [-4.76, 4.74, 20.21], [-6.0, 1.13, 20.1], [-0.43, 5.1, 31.46], [-7.64, 0.29, 30.21], [-0.43, 1.51, 29.42], [-7.66, 3.94, 29.02], [-0.44, 2.88, 27.89], [-7.65, 1.75, 26.9], [-0.44, 4.38, 26.61], [-7.65, 0.29, 25.52], [-0.44, 1.42, 24.53], [-7.67, 3.98, 24.15], [-0.46, 2.85, 23.08], [-7.59, 1.66, 22.22], [-0.5, 4.26, 21.61], [-7.59, 0.17, 20.68], [-0.41, 1.36, 20.15]], "relaxed_positions_A": [[-0.56, 4.98, 6.94], [-1.61, 2.41, 6.94], [-4.16, 3.19, 7.09], [-2.33, 0.62, 7.09], [-3.69, 1.61, 8.04], [-2.81, 4.18, 8.04], [-0.66, 3.49, 8.97], [-1.51, 0.92, 8.97], [-3.76, 0.15, 10.16], [-2.74, 2.72, 10.16], [-0.26, 1.96, 10.19], [-1.91, 4.53, 10.19], [-1.49, 0.93, 11.4], [-0.67, 3.5, 11.4], [-2.83, 4.21, 12.21], [-3.66, 1.64, 12.21], [-0.56, 5.0, 13.44], [-1.6, 2.43, 13.44], [-4.06, 3.17, 13.44], [-2.43, 0.6, 13.44], [-3.67, 1.63, 14.66], [-2.84, 4.22, 14.67], [-0.67, 3.49, 15.47], [-1.48, 0.94, 15.45], [-3.81, 0.15, 16.72], [-2.74, 2.7, 16.66], [-0.3, 1.99, 16.74], [-1.94, 4.54, 16.63], [-1.52, 0.83, 17.89], [-0.74, 3.57, 17.93], [-2.89, 4.1, 18.65], [-3.58, 1.76, 18.64], [-4.89, 4.98, 6.94], [-5.93, 2.41, 6.94], [-8.49, 3.19, 7.09], [-6.66, 0.62, 7.09], [-8.01, 1.61, 8.04], [-7.14, 4.18, 8.04], [-4.99, 3.49, 8.97], [-5.84, 0.92, 8.97], [-8.08, 0.15, 10.16], [-7.07, 2.72, 10.16], [-4.58, 1.96, 10.19], [-6.24, 4.53, 10.19], [-5.82, 0.93, 11.4], [-5.0, 3.5, 11.4], [-7.16, 4.21, 12.21], [-7.99, 1.64, 12.21], [-4.89, 5.0, 13.44], [-5.93, 2.43, 13.44], [-8.39, 3.17, 13.44], [-6.76, 0.6, 13.44], [-7.98, 1.65, 14.66], [-7.15, 4.22, 14.67], [-5.0, 3.48, 15.51], [-5.82, 0.95, 15.52], [-8.09, 0.15, 16.69], [-7.06, 2.72, 16.7], [-4.63, 1.99, 16.81], [-6.23, 4.57, 16.7], [-5.84, 0.92, 18.06], [-5.09, 3.57, 18.02], [-7.28, 4.14, 18.67], [-8.05, 1.75, 18.64], [-3.34, 5.05, 31.49], [-1.89, 0.24, 30.24], [-3.34, 1.46, 29.45], [-1.9, 3.89, 29.05], [-3.34, 2.83, 27.92], [-1.9, 1.7, 26.93], [-3.34, 4.33, 26.64], [-1.9, 0.24, 25.54], [-3.33, 1.32, 24.59], [-1.9, 3.87, 24.22], [-3.22, 2.78, 23.12], [-1.91, 1.61, 22.24], [-3.34, 4.12, 21.67], [-1.96, 0.14, 20.57], [-3.58, 1.18, 20.41], [-6.22, 5.05, 31.49], [-4.78, 0.24, 30.24], [-6.22, 1.46, 29.45], [-4.79, 3.89, 29.05], [-6.23, 2.83, 27.92], [-4.79, 1.7, 26.93], [-6.23, 4.33, 26.64], [-4.78, 0.24, 25.54], [-6.25, 1.33, 24.59], [-4.79, 3.87, 24.2], [-6.32, 2.79, 23.15], [-4.8, 1.89, 22.48], [-6.2, 4.14, 21.67], [-4.78, 4.75, 20.27], [-6.02, 1.12, 20.13], [-0.45, 5.05, 31.49], [-7.66, 0.24, 30.24], [-0.45, 1.46, 29.45], [-7.67, 3.89, 29.05], [-0.46, 2.83, 27.92], [-7.67, 1.7, 26.93], [-0.46, 4.33, 26.64], [-7.67, 0.24, 25.54], [-0.45, 1.32, 24.54], [-7.68, 3.9, 24.21], [-0.46, 2.81, 23.1], [-7.62, 1.65, 22.2], [-0.49, 4.21, 21.66], [-7.62, 0.14, 20.68], [-0.47, 1.28, 20.11]], "largest_force_eV_per_A": 0.031}, "run_times": ["structure search with the learned potential PET-MAD and D3 (109 atoms): 480 s on 16 vCPUs (AMD EPYC).", "r²SCAN+rVV10 relaxation of a slab in our DFT code, 8 runs (45 to 109 atoms): 36 to 1,136 s each on 16 vCPUs (AMD EPYC).", "r²SCAN+rVV10 single point of a slab in our DFT code, 7 runs (45 to 109 atoms): 36 to 577 s each on 16 vCPUs (AMD EPYC, Intel Xeon)."]}